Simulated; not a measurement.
{"material": "amorphous Ge₁₃Te₆₀Se₂₇", "family": "selector and phase-change alloys", "design": {"base": "Te", "second": "Ge", "second_percent": 13, "third": "Se", "third_percent": 27, "fourth": null, "fourth_percent": 0}, "nominal_atomic_percent": {"Ge": 13.0, "Se": 27.0, "Te": 60.0}, "method": "One cell of this glass, which learned potentials quenched from the melt and DFT then relaxed. One cell's values scatter about the glass's. The melts were cooled under a load, which was chosen to bring six trial glasses near their measured densities. So fast a quench leaves more disorder than a real glass has, and the composition may really crystallise or unmix. VASP then calculated the cells in r²SCAN+rVV10 at one k-point, without spin. A cell counts as relaxed if no force is over 0.15 eV/Å. A learned potential proposes how the ions follow a strain or a field, and directions in which it slides are pinned. That can leave one cell's modulus a fifth too high. The moduli are Voigt's averages, an upper bound. Neighbours are counted within 0.4 Å of the sum of their covalent radii but not across four-membered rings, and their means are over the atoms. The mean bond length averages each kind of bond's median. The formation energy is from the elements' crystals and molecules, whose runs had their own cutoff and k-meshes, with no correction. The electrons' responses are plain r²SCAN's. The spectrum is of independent electrons on a finer mesh, with the empty bands raised by HSE06's shift. Tauc's line is fitted where α is 100,000 to 400,000 per cm. The index is at 1550 nm, from that spectrum alone. The index leaves out the defects' absorption, below the Tauc gap or under 0.25 eV in r²SCAN. A nearly gapless cell's index can be a fifth from the others'.", "check_against_measurements": {"summary": "Against measurements on chalcogenide films and glasses, this method's mean error, and its root-mean-square error in a change, were: density 3% low and 4% (32 cases, and 1 with no value); Young's modulus 14% low and 20% (32 cases); index 7% high and 11% (18 cases); dielectric constant κ 4% high and 24% (8 cases, and 2 with no value); Tauc gap 22% low and 29% (27 cases). Over amorphous materials of all sorts, they were 1% high and 2% for 50 bond lengths, and 1% high and 13% for 53 coordination numbers. Between like materials the Tauc gap did no better than predicting no change. There were too few cases to judge dielectric constant κ. No formation energy or thermal conductivity was compared.", "properties": {"density": {"bar": "met", "least_change_taken_as_resolved": "10%"}, "Young's modulus": {"bar": "missed, with an error in a change of 20%, against a bar of 13% and 44% for predicting no change", "least_change_taken_as_resolved": "22%"}, "refractive index": {"bar": "missed, with an error in a change of 11%, against a bar of 3.5% and 22% for predicting no change", "least_change_taken_as_resolved": "13%"}, "mean bond length": {"bar": "missed, with an error in a change of 2.7% among films, against a bar of 2% and 22% for predicting no change", "least_change_taken_as_resolved": "4%"}, "mean coordination number": {"bar": "missed, with an error in a change of 13% (15% among films), against a bar of 10% and 69% for predicting no change", "least_change_taken_as_resolved": "17%"}}, "failed": {"Tauc gap, between like materials": "an error in a change of 29%, against a bar of 9% and 24% for predicting no change"}}, "atoms_in_the_cell": {"Ge": 13, "Se": 27, "Te": 60}, "density_g_per_cm3": 5.159, "youngs_modulus_gpa": 17.791, "mean_coordination": 2.32, "mean_bond_length_angstrom": 2.615, "formation_energy_ev_per_atom": 0.012, "bulk_modulus_gpa": 13.517, "shear_modulus_gpa": 6.946, "failures": [], "structure_from_the_learned_potential": {"cubic_cell_side_angstrom": 15.067, "positions_angstrom": {"Ge": [[14.098, 13.958, 11.461], [6.327, 6.981, 5.13], [3.512, 0.099, 0.596], [5.972, 10.69, 5.137], [0.135, 13.708, 14.857], [4.022, 1.78, 5.615], [12.53, 13.185, 2.206], [0.499, 3.067, 6.828], [6.676, 3.438, 5.139], [12.068, 0.29, 14.367], [13.651, 1.497, 4.105], [10.222, 3.129, 4.553], [14.685, 10.45, 10.289]], "Se": [[2.028, 13.414, 1.181], [13.564, 12.448, 9.697], [12.071, 13.701, 12.669], [5.095, 0.066, 2.348], [3.853, 4.814, 12.6], [2.606, 2.137, 7.516], [4.414, 10.213, 3.398], [10.818, 14.33, 1.027], [4.477, 3.69, 4.226], [14.302, 0.86, 14.895], [6.235, 1.557, 6.526], [6.282, 1.349, 10.559], [4.813, 10.981, 7.158], [7.634, 8.979, 5.357], [10.028, 1.882, 6.559], [7.533, 5.294, 6.371], [0.915, 13.183, 12.68], [2.156, 2.028, 0.384], [14.226, 9.579, 12.476], [14.246, 14.346, 3.429], [8.161, 2.987, 3.345], [11.565, 1.905, 2.977], [0.577, 4.675, 5.099], [13.821, 11.937, 0.616], [4.414, 15.001, 13.485], [13.744, 1.545, 6.499], [13.666, 8.814, 8.857]], "Te": [[0.563, 2.964, 3.21], [6.809, 5.424, 14.5], [1.62, 6.295, 8.855], [10.598, 2.337, 13.657], [14.006, 10.833, 5.33], [12.757, 4.116, 12.741], [11.036, 11.643, 3.706], [11.774, 5.874, 7.333], [3.933, 7.048, 6.143], [8.733, 4.418, 11.883], [8.937, 6.931, 2.416], [1.43, 8.387, 12.597], [14.463, 1.211, 10.3], [6.59, 2.808, 13.423], [2.182, 10.736, 9.82], [11.304, 4.547, 10.453], [1.2, 9.39, 1.719], [10.388, 0.981, 9.784], [8.695, 7.685, 9.421], [2.409, 7.126, 2.697], [9.819, 4.976, 0.533], [11.005, 12.963, 7.481], [0.469, 8.271, 7.23], [12.165, 8.801, 1.905], [6.203, 6.376, 2.607], [8.12, 1.077, 14.893], [1.37, 4.415, 12.281], [1.524, 5.593, 0.554], [10.282, 8.178, 7.203], [14.698, 4.405, 8.885], [8.758, 11.499, 7.933], [6.409, 10.218, 10.682], [9.085, 14.04, 11.043], [4.524, 11.716, 12.032], [7.199, 12.94, 4.684], [3.876, 3.988, 0.354], [6.142, 9.269, 14.917], [1.638, 11.48, 4.849], [7.218, 13.521, 9.104], [6.338, 13.245, 13.638], [3.345, 14.686, 4.282], [1.028, 13.603, 6.53], [4.905, 8.55, 8.257], [9.304, 11.572, 13.762], [13.502, 6.983, 0.304], [6.349, 7.682, 11.936], [2.705, 9.986, 14.498], [11.748, 5.271, 4.657], [8.893, 9.17, 0.179], [2.403, 13.341, 8.947], [13.543, 8.317, 4.338], [12.529, 4.614, 1.399], [8.058, 2.715, 9.627], [8.423, 11.829, 2.494], [10.914, 10.59, 11.698], [5.078, 5.925, 10.207], [10.638, 7.903, 11.419], [5.4, 11.516, 1.35], [10.529, 14.6, 5.335], [1.81, 1.777, 11.427]]}}, "structure_relaxed_by_dft": {"cubic_cell_side_angstrom": 15.117, "positions_angstrom": {"Ge": [[14.089, 13.947, 11.63], [6.377, 6.932, 5.258], [3.389, 0.062, 0.617], [6.073, 10.631, 5.223], [0.063, 13.667, 15.015], [4.14, 1.767, 5.621], [12.52, 13.269, 2.243], [0.612, 3.02, 6.78], [6.865, 3.396, 5.165], [12.041, 0.234, 14.422], [13.846, 1.576, 3.933], [10.429, 3.25, 4.543], [14.866, 10.517, 10.275]], "Se": [[1.986, 13.375, 1.247], [13.706, 12.519, 9.759], [11.972, 13.725, 12.684], [5.083, 0.133, 2.252], [3.947, 4.88, 12.303], [2.699, 2.066, 7.54], [4.473, 10.064, 3.557], [10.79, 14.398, 1.084], [4.668, 3.705, 4.286], [14.274, 0.788, 14.968], [6.373, 1.484, 6.511], [5.795, 1.649, 10.608], [4.853, 11.062, 7.192], [7.692, 8.907, 5.588], [10.065, 2.078, 6.55], [7.647, 5.267, 6.453], [0.826, 13.102, 12.849], [2.055, 1.979, 0.293], [14.423, 9.484, 12.413], [14.281, 14.387, 3.418], [8.353, 3.005, 3.339], [11.784, 2.149, 2.867], [0.785, 4.649, 5.086], [13.742, 11.916, 0.686], [4.332, 14.966, 13.562], [13.901, 1.539, 6.324], [13.834, 9.079, 8.655]], "Te": [[0.855, 2.943, 3.146], [6.81, 5.123, 14.805], [1.289, 6.075, 9.388], [10.673, 2.32, 13.524], [13.993, 11.188, 5.22], [12.535, 4.565, 12.813], [11.015, 11.955, 3.929], [12.038, 6.146, 7.427], [3.941, 7.144, 6.175], [8.549, 4.434, 11.92], [8.957, 6.964, 2.528], [1.543, 8.304, 12.719], [14.369, 1.204, 10.561], [6.571, 2.647, 13.352], [2.269, 10.849, 9.587], [11.089, 4.494, 10.478], [1.189, 9.233, 1.798], [9.688, 0.884, 9.503], [8.761, 7.953, 9.259], [2.346, 6.94, 2.816], [9.81, 5.08, 0.56], [11.256, 13.472, 7.56], [0.7, 8.02, 7.486], [11.92, 9.014, 2.117], [6.259, 6.296, 2.737], [8.284, 0.957, 14.67], [1.608, 3.994, 12.074], [2.453, 5.873, 0.216], [10.6, 8.502, 7.231], [14.535, 4.142, 8.813], [9.353, 11.604, 8.185], [6.42, 10.19, 10.776], [8.409, 14.307, 11.158], [4.461, 11.71, 12.06], [7.221, 12.881, 4.722], [4.118, 3.74, 0.474], [6.059, 9.222, 15.027], [1.691, 11.432, 5.178], [7.11, 13.022, 9.076], [6.206, 13.152, 13.773], [3.472, 14.711, 4.311], [1.326, 13.769, 6.58], [4.802, 8.657, 8.342], [9.212, 11.529, 13.679], [13.056, 7.516, 0.105], [6.429, 7.593, 11.865], [2.682, 9.959, 14.661], [11.912, 5.414, 4.782], [8.822, 9.188, 0.072], [2.53, 13.54, 9.155], [13.511, 8.604, 4.422], [12.623, 5.032, 1.255], [7.572, 2.918, 9.533], [8.428, 11.724, 2.532], [11.072, 10.55, 11.828], [5.016, 5.973, 10.077], [10.548, 7.928, 11.407], [5.429, 11.4, 1.558], [10.5, 14.791, 5.272], [1.949, 1.4, 10.987]]}}, "run_times": ["melt and quench on a learned NEP in LAMMPS, and an anneal on PET-MAD-S 1.6, 6 runs (100 atoms): 1,066 to 1,395 s each on 4 vCPUs (AMD EPYC).", "r²SCAN+rVV10 relaxation in VASP, 6 runs (100 atoms): 949 to 2,752 s each on 16 vCPUs (AMD EPYC).", "r²SCAN response to a field in VASP, with no result, 3 runs: 168 to 14,733 s each on 16 vCPUs (AMD EPYC).", "r²SCAN+rVV10 elastic constants in VASP, 6 runs (100 atoms): 1,258 to 3,462 s each on 16 vCPUs (AMD EPYC, Intel Xeon).", "HSE06 levels in VASP, 4 runs (100 atoms): 191 to 367 s each on 16 vCPUs (AMD EPYC).", "r²SCAN optical spectrum in VASP, 4 runs (100 atoms): 757 to 1,449 s each on 16 vCPUs (AMD EPYC).", "r²SCAN response to a field in VASP (100 atoms): 5,063 s on 16 vCPUs (AMD EPYC).", "r²SCAN+rVV10 force constants in VASP (100 atoms): 632 s on 16 vCPUs (AMD EPYC)."]}